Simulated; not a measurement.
{"formula": "La2Au4Zn3Ga", "space_group": "P-4m2", "property": "orbital make-up of the electronic states", "method": {"name": "r²SCAN, with Löwdin's projections of the states", "program": "our DFT code", "known_error": "In our tests on 61 crystals, our DFT code and VASP agreed within 0.05 eV on a centre and 1 point on a share nine times in ten, but another choice of orbitals often changes a share by 10 to 60% of itself, and typically moves a centre by 0.1 eV, or by 0.3 for an early metal's d and 0.7 for a metal's p."}, "notes": ["Our DFT code projects the states on free atoms' orbitals, made orthogonal by Löwdin's method, and our own script averages over energy, so counts and shares are approximate.", "A shell's centre is the mean energy of the middle 80% of its filled states, over all its element's atoms, and its marks are the means around their 10% and 90% points. Its count includes its share of the bonds, so a formally empty shell has one too.", "In our tests against measurement (in arXiv:1505.05245 and arXiv:2007.11150), r²SCAN put the d states of Zn and Cd 1.6 to 3.2 eV too high.", "Energies are from the Fermi level, and states are counted down to −12 eV, or −17 for La 5d, Zn 3d, Ga 4s and Ga 4p. A shell may have gaps between its marks, so its centre is a mean and needn't be a level. Weight in a distant band can pull a mark far out, and the centre too.", "Densities of states are of both spins, and are converged to about 5%, except beside narrow peaks and in dips. Those at the Fermi level are averaged over about 0.1 eV, so beside a steep edge they take in its tail.", "The rest of the states lies in shells that aren't named, such as most elements' outer s, or in no orbital, as between the atoms. Most metals' empty p shells aren't projected on, so their neighbours' counts and shares take in part of that weight.", "The d shell of La is wide enough to take in part of the neighbours' states, so its weight in the filled states and at the Fermi level can be too high.", "The f shell of La is empty in the free atom, so its count is mixed in from other states, and its weight in the filled states and at the Fermi level depends much on the projection.", "These states are calculated without spin–orbit coupling, which would split Au 5d."], "structure": {"cell": {"a": 4.532, "c": 10.084}, "sites": [["La", "2g", 0, 0.5, 0.2508], ["Au", "1a", 0, 0, 0], ["Au", "1b", 0.5, 0.5, 0], ["Au", "2g", 0, 0.5, 0.6267], ["Zn", "1c", 0.5, 0.5, 0.5], ["Zn", "2g", 0, 0.5, 0.8756], ["Ga", "1d", 0, 0, 0.5]], "relaxed_in": "r²SCAN", "starting_structure": "a calculated one from the Alexandria database"}, "values": {"filled_shells": {"La 5d": {"electrons_per_atom": 2.3, "centre_eV": -2.45, "lower_mark_eV": -6.6, "upper_mark_eV": -0.2}, "La 4f": {"electrons_per_atom": 0.2, "centre_eV": -1.86, "lower_mark_eV": -5.6, "upper_mark_eV": -0.2}, "Au 5d": {"electrons_per_atom": 9.7, "centre_eV": -4.98, "lower_mark_eV": -6.5, "upper_mark_eV": -3.9}, "Zn 3d": {"electrons_per_atom": 10.0, "centre_eV": -7.51, "lower_mark_eV": -7.7, "upper_mark_eV": -6.4}, "Ga 4s": {"electrons_per_atom": 1.4, "centre_eV": -6.43, "lower_mark_eV": -8.8, "upper_mark_eV": -2.1}, "Ga 4p": {"electrons_per_atom": 2.7, "centre_eV": -2.83, "lower_mark_eV": -6.6, "upper_mark_eV": -0.4}}, "states_at_the_fermi_level_per_eV_per_atom": 0.62, "mean_states_per_eV_per_atom_in_ranges_from_the_fermi_level": {"−1.5 to 0 eV": 0.44, "−0.3 to 0 eV": 0.54, "0 to 0.3 eV": 0.61, "0 to 1.5 eV": 0.52}, "shares_at_the_fermi_level_percent": {"La 5d": 42, "Ga 4p": 9, "Au 5d": 5, "La 4f": 4, "Ga 4s": 1, "the rest": 39}, "states_at_the_fermi_level_per_eV_per_atom_of_its_element": {"La 5d": 1.3, "La 4f": 0.13, "Au 5d": 0.074, "Zn 3d": 0.01, "Ga 4s": 0.036, "Ga 4p": 0.55}}, "ground_state": {"method": "r²SCAN", "program": "our DFT code", "energy_above_hull_meV_per_atom": 11, "magnetic_order": "none"}, "notes_on_the_results": {"notes": ["Within 1.5 eV of the Fermi level the density of states, per eV and atom and averaged over about 0.1 eV, is highest (0.65) at +0.35 eV. Within 1.5 eV of the Fermi level it is lowest (0.25) at the lower end of that range."]}, "run_times": {"this_property": ["Our DFT code, r²SCAN single point with density of states (10 atoms, 256 k-points, 1,575-point k-mesh for the density of states): 34 s on 16 vCPUs (AMD EPYC)."]}}